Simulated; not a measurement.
{"formula": "Rb2MnCl6", "space_group": "Fm-3m", "property": "phonon spectrum", "method": {"name": "harmonic phonons by finite displacements in r²SCAN+U+rVV10", "program": "The DFT code for the forces and phonopy 4.13 for the interpolation, with our own scripts for the force constants and sums", "known_error": "In our tests of r²SCAN on magnetic insulators, mostly with a U, the highest optical frequency at Γ, without any longitudinal shift, was typically 1% from the measured one and at worst 35% (17 crystals), and the entropy, which lacks the spins' part, up to 22% too low (4)."}, "notes": ["The force constants are from frozen waves at 4 distinct wavevectors, on a superlattice that is at least 13 Å across.", "Its magnetic state has less symmetry than its space group, as has any distortion that comes with it, which can split modes, and where it makes two kinds of one named point, the softer is listed.", "The LO–TO splitting is from Born charges and ε∞ found by perturbation theory with PBEsol+U, on the crystal as relaxed in PBEsol+U, with a U of 3.9 eV on Mn, so the longitudinal modes and the highest frequency are less sure than the rest.", "The optical frequencies at Γ are without the shift of the longitudinal modes.", "The sums over the modes are given whether or not the crystal survives to each temperature, and leave out anharmonicity, thermal expansion and the spins' part.", "An instability between the calculated wavevectors could be missed, as could a weak one to a uniform strain.", "The Debye temperature is that of a Debye spectrum with the same mean frequency, and can lie far from the usual one, which rests on the sound waves.", "The dispersion's lines are in the reciprocal axes of the conventional cell, and run from Γ up to the wave that doubles the primitive cell. A point with * is interpolated, which is least sure for the lowest branches, and can make a real mode imaginary. At ζ = 0 the longitudinal modes have their shift for that direction. The moments make some equivalent directions unlike. Each line is only one of those, and its indices don't say which.", "The remaining notes are on the crystal's structure and ground state.", "In our tests on five chlorides and bromides, the gap in r²SCAN with a U was up to 1.5 eV too narrow.", "r²SCAN+U+rVV10 can choose the wrong magnetic order, or give one to a crystal that really has none."], "structure": {"cell": {"a": 9.758}, "sites": [["Rb", "8c", 0.25, 0.25, 0.25], ["Mn", "4a", 0, 0, 0], ["Cl", "24e", 0.235, 0, 0]], "relaxed_in": "r²SCAN+U+rVV10 (U = 1.7 eV on Mn)", "starting_structure": "a measured one from the Crystallography Open Database"}, "values": {"has_imaginary_modes": false, "highest_frequency_cm-1": 369, "optical_frequencies_at_gamma_cm-1": [64, 64, 64, 69, 69, 69, 85, 85, 85, 138, 139, 139, 189, 189, 189, 205, 205, 205, 238, 238, 294, 349, 349, 349], "highest_longitudinal_frequency_at_gamma_cm-1": 363, "frequencies_at_zone_boundary_cm-1": {"L": [38, 38, 58, 58, 73, 77, 82, 82, 82, 84, 87, 87, 133, 144, 144, 184, 184, 186, 199, 199, 208, 244, 244, 289, 337, 337, 369], "X": [56, 56, 57, 57, 66, 67, 82, 82, 83, 88, 95, 95, 140, 141, 141, 180, 180, 190, 200, 202, 202, 239, 254, 288, 345, 345, 345]}, "dispersion_cm-1": {"(ζ, 0, 0)": {"ζ = 0": [0, 0, 0, 64, 64, 64, 69, 69, 69, 85, 85, 101, 138, 139, 139, 189, 189, 189, 205, 205, 205, 238, 238, 294, 349, 349, 363], "ζ = 1/2*": [34, 34, 52, 65, 65, 65, 68, 76, 76, 88, 88, 97, 139, 140, 140, 184, 184, 189, 202, 203, 203, 239, 247, 291, 347, 347, 355], "ζ = 1": [56, 56, 57, 57, 66, 67, 82, 82, 83, 88, 95, 95, 140, 141, 141, 180, 180, 190, 200, 202, 202, 239, 254, 288, 345, 345, 345]}, "(ζ, ζ, 0)": {"ζ = 0": [0, 0, 0, 64, 64, 64, 69, 69, 69, 85, 85, 101, 138, 139, 139, 189, 189, 189, 205, 205, 205, 238, 238, 294, 349, 349, 363], "ζ = 1/2*": [36, 48, 59, 62, 66, 73, 75, 80, 83, 87, 89, 90, 136, 140, 144, 184, 185, 185, 199, 202, 205, 244, 244, 289, 337, 346, 361], "ζ = 1": [56, 56, 57, 57, 66, 67, 82, 82, 83, 88, 95, 95, 140, 141, 141, 180, 180, 190, 200, 202, 202, 239, 254, 288, 345, 345, 345]}, "(ζ, ζ, ζ)": {"ζ = 0": [0, 0, 0, 64, 64, 64, 69, 69, 69, 85, 85, 101, 138, 139, 139, 189, 189, 189, 205, 205, 205, 238, 238, 294, 349, 349, 363], "ζ = 1/4*": [25, 25, 50, 63, 63, 70, 71, 74, 74, 87, 87, 97, 136, 141, 141, 186, 186, 187, 202, 202, 206, 241, 241, 292, 343, 343, 366], "ζ = 1/2": [38, 38, 58, 58, 73, 77, 82, 82, 82, 84, 87, 87, 133, 144, 144, 184, 184, 186, 199, 199, 208, 244, 244, 289, 337, 337, 369]}}, "density_of_states": {"bin_width_cm-1": 20, "percent_of_modes": [0, 3, 9, 17, 16, 0, 4, 7, 0, 14, 9, 1, 7, 0, 4, 0, 2, 7, 2]}, "mean_frequency_cm-1": 157, "mean_frequency_by_element_cm-1": {"Rb": 71, "Mn": 256, "Cl": 170}, "debye_temperature_of_the_mean_frequency_K": 302, "widest_gap_cm-1": 43, "branch_groups": [{"branches": 12, "range_cm-1": [0, 101], "kinetic_energy_percent": {"Rb": 49, "Cl": 45}}, {"branches": 3, "range_cm-1": [133, 144], "kinetic_energy_percent": {"Cl": 99}}, {"branches": 3, "range_cm-1": [180, 190], "kinetic_energy_percent": {"Cl": 99}}, {"branches": 3, "range_cm-1": [198, 208], "kinetic_energy_percent": {"Cl": 84, "Mn": 16}}, {"branches": 2, "range_cm-1": [238, 254], "kinetic_energy_percent": {"Cl": 100}}, {"branches": 1, "range_cm-1": [288, 294], "kinetic_energy_percent": {"Cl": 100}}, {"branches": 3, "range_cm-1": [337, 369], "kinetic_energy_percent": {"Mn": 59, "Cl": 41}}], "zero_point_energy_meV_per_atom": 29.3, "vibrational_free_energy_meV_per_atom": {"50 K": 28, "100 K": 23, "200 K": 0, "298 K": -34, "600 K": -181, "1000 K": -435}, "vibrational_entropy_J_per_K_mol_atoms": {"50 K": 5.9, "100 K": 14.9, "200 K": 28.5, "298 K": 37.5, "600 K": 54.4, "1000 K": 67.0}, "isochoric_heat_capacity_J_per_K_mol_atoms": {"50 K": 9.5, "100 K": 16.6, "200 K": 21.9, "298 K": 23.4, "600 K": 24.5, "1000 K": 24.8}, "isochoric_specific_heat_at_298_K_J_per_g_K": 0.481, "mean_on_site_force_constant_N_per_m": {"Rb": 28, "Mn": 258, "Cl": 74}, "rms_displacement_along_one_axis_at_298_K_Å": {"Rb": 0.152, "Mn": 0.117, "Cl": 0.147}, "rms_displacement_along_one_axis_at_0_K_Å": {"Rb": 0.055, "Mn": 0.045, "Cl": 0.062}}, "ground_state": {"method": "r²SCAN+U+rVV10", "program": "dft", "energy_above_hull_meV_per_atom": 0, "magnetic_order": "antiferromagnetic"}, "notes_on_the_results": {"notes": ["The zone's boundary is listed only where a wave doubles the cell. The softest mode there has 49% of its kinetic energy on Cl, 37% on Rb and 14% on Mn, and moves the atoms mostly across the wavevector.", "The forces are those of its calculated antiferromagnetic order at 0 K."]}, "run_times": {"this_property": ["r²SCAN+U+rVV10 single point, 26 runs (spin-polarised): from 13 s (18 atoms, 64 k-points) to 50 s (36 atoms, 32 k-points) on 16 vCPUs (AMD EPYC), summing to 14 min.", "PBEsol+U single point, 3 runs (18 atoms, spin-polarised): from 16 s (36 k-points) to 27 s (128 k-points) on 4 vCPUs (AMD EPYC), summing to 66 s.", "PBEsol+U relaxation (18 atoms, 36 k-points, spin-polarised, 4 steps): 10 s on 16 vCPUs (AMD EPYC).", "PBEsol+U single point with band energies (18 atoms, 96 k-points, bands at 39 k-points, spin-polarised): 18 s on 16 vCPUs (AMD EPYC).", "PBEsol+U single point with band energies (18 atoms, 96 k-points, bands at 6 k-points, spin-polarised): 27 s on 4 vCPUs (AMD EPYC).", "PBEsol+U DFPT permittivity and Born charges with their ground state (18 atoms, 96 k-points, 384-point k-mesh for the field's response in a reduced basis, spin-polarised): 4.5 min on 16 vCPUs (AMD EPYC).", "phonopy, phonon spectrum and thermal properties from given force constants (9 atoms): 3 s on 4 vCPUs (AMD EPYC).", "phonopy, phonon density of states from given force constants (9 atoms): 3 s on 4 vCPUs (Intel Xeon).", "phonopy, phonon dispersion from given force constants (9 atoms): 1 s on 4 vCPUs (Intel Xeon).", "Together these used 5.2 vCPU-hours."]}}